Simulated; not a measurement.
{"material": "P-6m2 WC(10-10) on Fm-3m TiN(100)", "family": "joints between two conductors", "design": {"substrate": "TiN", "film": "WC", "fit": 1}, "method": "One abrupt interface between two stoichiometric slabs in vacuum, at 0 K, with the film strained to the substrate. Indices are on the axes of each space group's standard setting. Each crystal was relaxed beforehand in r²SCAN+rVV10 in VASP. The learned potential PET-MAD ranked its faces and endings, and with D3 chose the arrangement, and but for magnetic metals and some other magnets set the film's thinning and inner displacements and each slab's far face, which DFT holds as they are. r²SCAN+rVV10 in our DFT code (PAW, 480 eV, dipole correction) relaxed up to 6 Å on each side of the interface, and the same atoms of each slab alone, for up to three pairs of endings. The values are those of the pair with the highest work of separation less the cost of its two cuts, which is the potential's less what the bare slabs gain in DFT.", "check_against_measurements": {"summary": "The works were compared with published values for 30 pairs. The 6 pairs of solid elements, whose values rest on estimated surface energies, were 0.27 J/m² off (root mean square), but the 24 of a metal on a carbide, nitride or boride, mostly measured as liquid drops and then raised by 28% (the median by which the solid metals' calculated surface energies exceed their liquids' measured surface tensions), were 1.3 J/m² too high on average, and their differences hardly beat predicting none (1.15 against 1.26 J/m²). The work functions of 41 faces, nearly all of elements, were 0.31 eV off, and 0.11 eV too low on average. Works between other compounds, and the distance, are unchecked. About a fifth of the library was added after this comparison: most of its magnets, ordered alloys and semimetals, every crystal of over 24 atoms, and those with Pr, Nd or a noble gas.", "properties": {"work of separation": {"bar": "missed, with an error in a change of 1.18 J/m², against a bar of 0.45 and 1.44 for predicting no change", "least_change_taken_as_resolved": "1.45 J/m²"}, "contact potential": {"bar": "missed, with an error in a change of 0.41 eV, against a bar of 0.30 and 0.82 for predicting no change", "least_change_taken_as_resolved": "0.45 eV"}}}, "warnings": ["Nothing tests how far the two crystals would react in time, or whether this interface could be grown. Other faces, endings or oxygen contents can give very different values."], "substrate": {"formula": "TiN", "space_group": "Fm-3m", "lattice_lengths_A": [4.233, 4.233, 4.233], "face": "(100)", "cells_in_the_ending": 1, "outer_planes_before_relaxing": "TiN, TiN at 2.1 Å", "on_the_relaxed_bare_face": "each element's outermost atom lies at a depth of 0.0 Å for N and 0.2 Å for Ti", "bare_work_function_eV": 2.81}, "film": {"formula": "WC", "space_group": "P-6m2", "lattice_lengths_A": [2.905, 2.905, 2.833], "face": "(10-10)", "cells_in_the_ending": 1, "outer_planes_before_relaxing": "C, W at 0.8 Å, C at 2.5 Å", "on_the_relaxed_bare_face": "each element's outermost atom lies at a depth of 0.0 Å for C and 0.6 Å for W", "note": "The lattice lengths are the unstrained crystal's, and the bare levels the strained film's.", "bare_work_function_eV": 5.58}, "fit": "9 cells of WC(10-10) on 8 of TiN(100), with [1-210] along [001], in 71.7 Å² and 186 atoms; the film is strained by −0.4% and −2.9% in the plane and +1.0% along its normal", "values": {"work_of_separation_J_per_m2": 2.28, "shortest_distance_across_A": 2.14, "contact_potential_eV": 2.78}, "standard_errors": {}, "definitions": {"work_of_separation_J_per_m2": "The energy to part the interface into two relaxed slabs, with the film still strained.", "shortest_distance_across_A": "The shortest distance between an atom of the substrate and one of the film.", "contact_potential_eV": "The film's work function less the substrate's, on the bare faces that join."}, "search": ["the learned potential PET-MAD, with D3's dispersion, relaxed 32 placings, and has a work of separation of 2.08 J/m² for this one", "TiN ends, before relaxing and in one cell of its face, in TiN, TiN at 2.1 Å", "WC ends, before relaxing and in one cell of its face, in C, W at 0.8 Å, C at 2.5 Å"], "other_endings": [], "bonding": "shortest distance across 2.14 Å (C–Ti, the film's atom first); contacts within 1.17 times their covalent radii and 0.7 Å of both atoms' shortest: C–Ti 16.7 per nm² at 2.14–2.43 Å, W–Ti 5.6 per nm² at 2.82–2.83 Å", "structure": {"cell_A": [[5.986, 5.986, 0.0], [-5.986, 5.986, 0.0], [0.0, 0.0, 38.4]], "symbols": "Ti N Ti N Ti N Ti N Ti N Ti N Ti N Ti N Ti N Ti N Ti N Ti N Ti N Ti N Ti N Ti N Ti N Ti N Ti N Ti N Ti N Ti N Ti N Ti N Ti N Ti N Ti N Ti N Ti N Ti N Ti N Ti N Ti N Ti N Ti N Ti N Ti N Ti N Ti N Ti N Ti N Ti N Ti N Ti N Ti N Ti N Ti N Ti N W C W C W C W C W C W C W C W C W C W C W C W C W C W C W C W C W C W C W C W C W C W C W C W C W C W C W C W C W C W C W C W C W C W C W C W C W C W C W C W C W C W C W C W C W C", "substrate_atoms": 96, "positions_from_the_learned_potential_A": [[-1.5, 4.49, 7.5], [-2.99, 2.99, 7.31], [2.99, 8.98, 9.5], [-1.5, 4.49, 9.48], [-1.5, 4.49, 11.58], [2.99, 8.98, 11.61], [2.99, 8.98, 13.7], [-1.5, 4.49, 13.71], [-1.51, 4.49, 15.84], [-3.0, 3.0, 15.86], [2.94, 9.03, 18.2], [-1.46, 4.49, 17.85], [-1.5, 7.48, 7.5], [-2.99, 5.99, 7.31], [-3.0, 5.98, 9.5], [-1.5, 7.48, 9.48], [-1.5, 7.48, 11.58], [-2.99, 5.98, 11.61], [-3.0, 5.98, 13.7], [-1.5, 7.48, 13.7], [-1.5, 7.48, 15.86], [-3.0, 5.98, 15.85], [-3.05, 5.93, 18.24], [-1.5, 7.49, 17.8], [-4.49, 7.48, 7.5], [-5.98, 5.99, 7.31], [5.98, 5.98, 9.5], [-4.49, 7.48, 9.48], [1.49, 1.5, 11.58], [-0.0, 11.97, 11.61], [0.0, 11.97, 13.7], [-4.49, 7.48, 13.7], [-4.49, 7.47, 15.84], [-5.98, 5.98, 15.86], [-5.93, 5.93, 18.22], [1.5, 1.54, 17.85], [1.5, 4.49, 7.5], [0.0, 2.99, 7.31], [-0.0, 2.99, 9.5], [1.5, 4.49, 9.48], [1.49, 4.49, 11.58], [-0.0, 2.99, 11.61], [-0.0, 2.99, 13.7], [1.5, 4.49, 13.7], [1.5, 4.49, 15.82], [-0.0, 2.99, 15.84], [-0.02, 2.98, 18.09], [1.5, 4.49, 17.81], [1.5, 7.48, 7.5], [0.0, 5.99, 7.31], [-0.0, 5.98, 9.5], [1.5, 7.48, 9.48], [1.49, 7.48, 11.58], [-0.0, 5.98, 11.61], [-0.0, 5.99, 13.7], [1.5, 7.48, 13.7], [1.49, 7.5, 15.84], [-0.0, 5.99, 15.84], [-0.02, 6.0, 18.1], [1.49, 7.44, 17.85], [1.5, 10.47, 7.5], [0.0, 8.98, 7.31], [-0.0, 8.98, 9.5], [1.5, 10.47, 9.48], [1.49, 10.47, 11.58], [-0.0, 8.98, 11.61], [0.0, 8.98, 13.7], [1.5, 10.47, 13.71], [1.49, 10.48, 15.83], [0.0, 8.98, 15.85], [0.06, 9.04, 18.24], [1.49, 10.48, 17.87], [-1.5, 10.47, 7.5], [-2.99, 8.98, 7.31], [2.99, 2.99, 9.5], [-1.5, 10.47, 9.48], [4.49, 4.49, 11.58], [-2.99, 8.98, 11.61], [-2.99, 8.98, 13.7], [-1.5, 10.47, 13.7], [-1.48, 10.47, 15.84], [-2.99, 8.97, 15.83], [-2.97, 8.96, 18.1], [4.45, 4.49, 17.85], [4.49, 7.48, 7.5], [2.99, 5.99, 7.31], [2.99, 5.98, 9.5], [4.49, 7.48, 9.48], [4.49, 7.48, 11.58], [2.99, 5.98, 11.61], [2.99, 5.99, 13.7], [-1.5, 1.5, 13.7], [4.49, 7.48, 15.86], [3.0, 5.99, 15.84], [3.01, 6.0, 18.09], [-1.5, 1.5, 17.8], [1.48, 2.5, 31.09], [-2.51, 8.49, 30.32], [2.48, 3.5, 28.62], [-3.51, 7.49, 27.75], [1.48, 2.5, 26.07], [-2.51, 8.49, 25.21], [2.48, 3.5, 23.52], [-3.51, 7.49, 22.66], [1.48, 2.51, 20.96], [-2.51, 8.49, 20.18], [3.48, 4.5, 31.09], [-0.52, 10.48, 30.32], [4.47, 5.5, 28.62], [-1.51, 9.49, 27.75], [3.48, 4.5, 26.07], [-0.51, 10.48, 25.21], [4.48, 5.5, 23.52], [-1.51, 9.49, 22.66], [3.48, 4.5, 20.96], [-0.47, 10.48, 20.18], [5.47, 6.49, 31.09], [-4.51, 6.49, 30.32], [0.48, 1.51, 28.62], [0.48, 11.48, 27.75], [5.47, 6.49, 26.07], [-4.5, 6.49, 25.21], [0.48, 1.5, 23.52], [0.49, 11.48, 22.66], [5.48, 6.49, 20.97], [-4.5, 6.46, 20.18], [-2.51, 6.49, 31.09], [-0.52, 6.49, 30.32], [-1.51, 7.49, 28.62], [-1.51, 5.5, 27.75], [-2.51, 6.49, 26.07], [-0.51, 6.49, 25.21], [-1.51, 7.49, 23.52], [-1.51, 5.5, 22.66], [-2.5, 6.5, 20.97], [-0.51, 6.49, 20.18], [-0.51, 8.49, 31.09], [1.48, 8.49, 30.32], [0.48, 9.49, 28.62], [0.48, 7.49, 27.75], [-0.51, 8.49, 26.07], [1.48, 8.49, 25.21], [0.48, 9.49, 23.52], [0.49, 7.49, 22.66], [-0.51, 8.49, 20.97], [1.48, 8.53, 20.17], [1.48, 10.48, 31.09], [-2.51, 4.5, 30.32], [-3.51, 5.5, 28.62], [2.48, 9.49, 27.75], [1.48, 10.48, 26.07], [-2.51, 4.5, 25.21], [-3.5, 5.5, 23.52], [2.48, 9.49, 22.66], [1.49, 10.48, 20.98], [-2.54, 4.5, 20.18], [-0.51, 4.5, 31.09], [1.48, 4.5, 30.32], [0.48, 5.5, 28.62], [0.48, 3.5, 27.75], [-0.51, 4.5, 26.07], [1.48, 4.5, 25.21], [0.48, 5.5, 23.52], [0.48, 3.5, 22.67], [-0.51, 4.5, 20.96], [1.48, 4.5, 20.33], [1.48, 6.49, 31.09], [3.48, 6.49, 30.32], [2.48, 7.49, 28.62], [2.48, 5.5, 27.75], [1.48, 6.49, 26.07], [3.48, 6.49, 25.21], [2.48, 7.49, 23.52], [2.48, 5.5, 22.67], [1.49, 6.49, 20.96], [3.48, 6.49, 20.18], [3.48, 8.49, 31.09], [-0.52, 2.5, 30.32], [-1.51, 3.5, 28.62], [4.47, 7.49, 27.75], [3.48, 8.49, 26.07], [-0.51, 2.5, 25.21], [-1.51, 3.5, 23.52], [4.48, 7.49, 22.67], [3.48, 8.49, 20.97], [-0.51, 2.51, 20.18]], "relaxed_positions_A": [[-1.5, 4.49, 7.5], [-2.99, 2.99, 7.31], [2.99, 8.98, 9.5], [-1.5, 4.49, 9.48], [-1.5, 4.49, 11.58], [2.99, 8.98, 11.61], [2.99, 8.98, 13.73], [-1.5, 4.49, 13.72], [-1.5, 4.49, 15.9], [-3.0, 2.99, 15.89], [2.92, 9.05, 18.3], [-1.46, 4.49, 17.9], [-1.5, 7.48, 7.5], [-2.99, 5.99, 7.31], [-3.0, 5.98, 9.5], [-1.5, 7.48, 9.48], [-1.5, 7.48, 11.58], [-2.99, 5.98, 11.61], [-2.99, 5.99, 13.73], [-1.5, 7.48, 13.71], [-1.5, 7.48, 15.94], [-3.0, 5.98, 15.89], [-3.06, 5.92, 18.29], [-1.5, 7.48, 17.87], [-4.49, 7.48, 7.5], [-5.98, 5.99, 7.31], [5.98, 5.98, 9.5], [-4.49, 7.48, 9.48], [1.49, 1.5, 11.58], [-0.0, 11.97, 11.61], [-0.0, 11.97, 13.73], [-4.49, 7.48, 13.71], [-4.49, 7.47, 15.9], [-5.99, 5.98, 15.89], [-5.92, 5.92, 18.29], [1.5, 1.53, 17.9], [1.5, 4.49, 7.5], [0.0, 2.99, 7.31], [-0.0, 2.99, 9.5], [1.5, 4.49, 9.48], [1.49, 4.49, 11.58], [-0.0, 2.99, 11.61], [-0.01, 2.99, 13.73], [1.49, 4.49, 13.7], [1.5, 4.49, 15.88], [-0.01, 2.99, 15.86], [-0.02, 2.97, 18.18], [1.5, 4.49, 17.8], [1.5, 7.48, 7.5], [0.0, 5.99, 7.31], [-0.0, 5.98, 9.5], [1.5, 7.48, 9.48], [1.49, 7.48, 11.58], [-0.0, 5.98, 11.61], [-0.01, 5.99, 13.73], [1.49, 7.49, 13.72], [1.5, 7.49, 15.9], [-0.01, 5.99, 15.87], [-0.02, 6.0, 18.19], [1.49, 7.44, 17.9], [1.5, 10.47, 7.5], [0.0, 8.98, 7.31], [-0.0, 8.98, 9.5], [1.5, 10.47, 9.48], [1.49, 10.47, 11.58], [-0.0, 8.98, 11.61], [-0.0, 8.98, 13.73], [1.49, 10.47, 13.72], [1.5, 10.47, 15.84], [-0.0, 8.98, 15.89], [0.06, 9.04, 18.29], [1.49, 10.48, 17.92], [-1.5, 10.47, 7.5], [-2.99, 8.98, 7.31], [2.99, 2.99, 9.5], [-1.5, 10.47, 9.48], [4.49, 4.49, 11.58], [-2.99, 8.98, 11.61], [-2.99, 8.97, 13.73], [-1.49, 10.47, 13.71], [-1.49, 10.48, 15.9], [-2.99, 8.97, 15.87], [-2.97, 8.96, 18.17], [4.45, 4.49, 17.9], [4.49, 7.48, 7.5], [2.99, 5.99, 7.31], [2.99, 5.98, 9.5], [4.49, 7.48, 9.48], [4.49, 7.48, 11.58], [2.99, 5.98, 11.61], [2.99, 5.99, 13.73], [-1.5, 1.5, 13.71], [4.49, 7.48, 15.94], [3.0, 5.99, 15.86], [3.01, 6.01, 18.18], [-1.5, 1.5, 17.87], [1.48, 2.5, 31.11], [-2.51, 8.49, 30.34], [2.48, 3.5, 28.64], [-3.51, 7.49, 27.77], [1.48, 2.5, 26.09], [-2.51, 8.49, 25.23], [2.48, 3.5, 23.55], [-3.51, 7.49, 22.69], [1.48, 2.5, 21.01], [-2.52, 8.5, 20.22], [3.48, 4.5, 31.11], [-0.52, 10.48, 30.34], [4.47, 5.49, 28.64], [-1.51, 9.48, 27.77], [3.48, 4.5, 26.09], [-0.51, 10.48, 25.23], [4.48, 5.49, 23.55], [-1.51, 9.49, 22.69], [3.48, 4.5, 21.01], [-0.45, 10.48, 20.19], [5.47, 6.49, 31.11], [-4.51, 6.49, 30.34], [0.48, 1.5, 28.64], [0.48, 11.48, 27.77], [5.47, 6.49, 26.09], [-4.5, 6.49, 25.23], [0.49, 1.5, 23.55], [0.48, 11.48, 22.7], [5.48, 6.49, 21.01], [-4.5, 6.43, 20.18], [-2.51, 6.49, 31.11], [-0.52, 6.49, 30.34], [-1.51, 7.49, 28.64], [-1.51, 5.49, 27.77], [-2.51, 6.49, 26.09], [-0.51, 6.49, 25.23], [-1.51, 7.49, 23.55], [-1.51, 5.49, 22.69], [-2.51, 6.49, 21.0], [-0.5, 6.48, 20.22], [-0.52, 8.49, 31.11], [1.48, 8.49, 30.34], [0.48, 9.49, 28.64], [0.48, 7.49, 27.77], [-0.51, 8.49, 26.09], [1.48, 8.49, 25.23], [0.48, 9.48, 23.55], [0.49, 7.49, 22.69], [-0.51, 8.49, 21.0], [1.48, 8.55, 20.18], [1.48, 10.48, 31.11], [-2.51, 4.5, 30.34], [-3.51, 5.49, 28.64], [2.48, 9.48, 27.77], [1.48, 10.48, 26.09], [-2.51, 4.5, 25.23], [-3.51, 5.49, 23.55], [2.48, 9.48, 22.7], [1.48, 10.48, 21.06], [-2.57, 4.5, 20.18], [-0.52, 4.5, 31.11], [1.48, 4.5, 30.34], [0.48, 5.49, 28.64], [0.48, 3.5, 27.77], [-0.51, 4.5, 26.09], [1.48, 4.5, 25.23], [0.48, 5.49, 23.55], [0.48, 3.5, 22.7], [-0.52, 4.49, 21.02], [1.48, 4.5, 20.39], [1.48, 6.49, 31.11], [3.47, 6.49, 30.34], [2.48, 7.49, 28.64], [2.48, 5.49, 27.77], [1.48, 6.49, 26.09], [3.48, 6.49, 25.23], [2.48, 7.49, 23.55], [2.48, 5.5, 22.7], [1.49, 6.5, 21.02], [3.47, 6.48, 20.22], [3.48, 8.49, 31.11], [-0.52, 2.5, 30.34], [-1.51, 3.5, 28.64], [4.47, 7.49, 27.77], [3.48, 8.49, 26.09], [-0.51, 2.5, 25.23], [-1.51, 3.5, 23.55], [4.48, 7.49, 22.7], [3.47, 8.49, 21.01], [-0.5, 2.51, 20.22]], "largest_force_eV_per_A": 0.035}, "run_times": ["structure search with the learned potential PET-MAD and D3 (186 atoms): 360 s on 16 vCPUs (AMD EPYC).", "r²SCAN+rVV10 relaxation of a slab in our DFT code, 3 runs (90 to 186 atoms): 49 to 391 s each on 16 vCPUs (AMD EPYC).", "r²SCAN+rVV10 single point of a slab in our DFT code, 3 runs (90 to 186 atoms): 55 to 363 s each on 16 vCPUs (AMD EPYC, Intel Xeon)."]}